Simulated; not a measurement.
{"material": "amorphous In₅₄Zn₃₄Si₆Sn₆ oxide", "nominal_atomic_percent": {"In": 22.59, "O": 58.16, "Si": 2.51, "Sn": 2.51, "Zn": 14.23}, "how_its_cells_were_made": "The learned potential PET-MAD-S 1.6 cooled 6 melts of about 99 atoms (starting temperature 2900 to 3300 K) at 63 to 200 K/ps, with its pressure corrected to DFT's, to 45% of their starting temperature, and then to 300 K in a few ps. VASP, in r²SCAN+rVV10 without spin, then relaxed each glass's atoms and volume at 0 K. Springs kept the hot anions from pairing. So fast a quench leaves more disorder than a real glass has, and the composition may really crystallise or unmix.", "cell": "Number 1 of 6. One cell's values scatter about the glass's.", "atoms_in_the_cell": {"In": 22, "O": 57, "Si": 2, "Sn": 3, "Zn": 14}, "structure": {"method": "A learned potential's quench, last relaxed in r²SCAN+rVV10 by our DFT code.", "cubic_cell_side_angstrom": 10.821, "positions_angstrom": {"In": [[7.13, 6.02, 5.36], [9.11, 5.36, 9.25], [5.54, 3.21, 6.49], [4.72, 8.73, 2.46], [10.02, 10.18, 10.36], [8.44, 8.86, 7.67], [7.55, 0.64, 1.81], [9.3, 3.38, 6.1], [1.04, 8.0, 3.94], [1.19, 8.7, 7.49], [6.14, 5.92, 2.26], [6.63, 0.65, 8.81], [3.63, 5.37, 4.37], [4.76, 0.36, 0.55], [4.5, 9.04, 8.19], [7.0, 8.58, 10.63], [9.28, 5.31, 2.78], [6.57, 0.16, 5.37], [8.33, 8.78, 4.14], [1.46, 5.23, 9.85], [2.74, 0.73, 6.38], [0.2, 2.48, 0.75]], "O": [[10.26, 1.42, 4.72], [6.04, 5.22, 6.96], [6.6, 1.57, 10.78], [7.76, 7.27, 9.03], [2.88, 3.64, 3.32], [2.51, 6.57, 0.36], [2.29, 1.81, 8.07], [4.23, 1.37, 2.31], [8.51, 4.57, 4.57], [5.45, 2.22, 8.28], [10.31, 8.96, 8.61], [0.47, 3.92, 5.52], [9.51, 0.72, 1.19], [5.78, 4.69, 4.15], [5.39, 9.97, 9.76], [10.63, 6.75, 2.12], [6.29, 9.87, 1.44], [0.73, 10.64, 6.52], [5.04, 4.36, 0.93], [1.8, 3.97, 0.75], [3.62, 4.13, 6.23], [7.86, 5.08, 1.26], [10.52, 3.64, 2.55], [0.46, 7.59, 5.91], [7.91, 10.8, 3.73], [5.63, 7.26, 0.65], [3.84, 6.89, 5.87], [3.56, 4.66, 9.21], [7.73, 6.88, 3.38], [8.87, 10.36, 6.16], [3.38, 1.68, 10.58], [2.27, 1.36, 4.54], [6.32, 10.01, 7.24], [2.49, 9.34, 9.16], [4.68, 7.02, 8.71], [10.27, 9.24, 3.54], [7.94, 7.79, 5.95], [9.46, 5.15, 7.24], [3.22, 9.55, 6.67], [10.47, 6.45, 10.39], [4.79, 1.37, 5.58], [8.1, 10.17, 9.47], [1.69, 6.2, 7.94], [1.73, 6.07, 3.76], [2.74, 9.21, 3.74], [9.85, 1.73, 7.28], [3.35, 9.74, 1.2], [10.65, 3.76, 9.67], [0.46, 1.01, 10.03], [8.86, 8.36, 0.75], [1.06, 1.34, 2.35], [5.67, 9.27, 4.33], [7.29, 4.35, 9.5], [7.34, 2.35, 5.72], [4.42, 6.78, 3.0], [7.23, 2.62, 2.23], [0.51, 8.82, 0.6]], "Si": [[10.28, 7.58, 0.75], [10.15, 0.54, 6.14]], "Sn": [[6.81, 3.53, 0.45], [3.64, 5.73, 7.47], [1.0, 2.81, 3.92]], "Zn": [[2.25, 0.4, 9.61], [4.32, 6.02, 10.66], [4.03, 2.17, 4.01], [0.39, 5.73, 6.37], [1.72, 5.55, 1.95], [10.29, 0.24, 3.0], [6.41, 5.97, 8.67], [0.41, 2.29, 8.49], [4.04, 8.65, 5.15], [7.13, 3.23, 3.97], [2.54, 0.1, 2.75], [3.46, 3.05, 1.35], [3.76, 2.76, 9.03], [2.36, 8.48, 0.11]]}}, "density": {"method": "The volume that VASP's r²SCAN+rVV10 gave after the learned potential's quench.", "known_error": "It was 4% from the measured density (root mean square) in 45 oxide glasses and dense films.", "g_per_cm3": 6.24}, "thermal_conductivity": {"method": "Calculated by the harmonic theory of Allen and Feldman, in r²SCAN+rVV10 without spin, by our plane-wave PAW DFT code. That relaxed the cell's atoms again at its volume, to 0.003 eV/Å, and found its force constants by perturbation theory, at 500 eV and Γ. They were interpolated to 4×4×4 wavevectors, with the long-ranged forces of the Born charges. A mode's diffusivity sums its couplings to the others by the heat flux, and we gave that sum's delta function a Gaussian's standard deviation of 1 meV, which is four spacings of the lower half of the modes. The modes have Bose–Einstein statistics, and the structure is frozen at every temperature. Anharmonicity, the long free paths of sound waves, any electrons' heat and a film's interfaces are left out.", "known_error": "It usually reads low, and it failed its check on films. For about 55 bulk oxide glasses at room temperature, it gave a median 0.8 of the measured value, and 0.65 to 1.1 for eight in ten. About a quarter of those were measured as diffusivities, which we multiplied by our own heat capacities. For 19 oxide and nitride films the median was 0.8 too, but that range was 0.5 to 1.6, and it predicted the changes between one laboratory's films no better than assuming none. In–Zn and In–Ga–Zn oxides read 0.45 to 0.75, and no oxide of Hf or Zr could be checked. Other temperatures are nearly unchecked, and the cold values can be much lower still, as Si₃N₄'s was at 100 K.", "at_300_k_w_per_m_k": 0.735, "along_x_y_and_z_at_300_k_w_per_m_k": [0.711, 0.72, 0.774], "by_temperature_w_per_m_k": {"100 K": 0.449, "150 K": 0.569, "200 K": 0.647, "250 K": 0.699, "300 K": 0.735, "400 K": 0.777, "500 K": 0.8, "600 K": 0.813}}, "dielectric_response": {"method": "Perturbation theory in r²SCAN+rVV10 by our DFT code, on a shifted 2×2×2 mesh, with the ions' part from the harmonic modes at Γ. One soft mode can dominate that part in a cell.", "known_error": "These weren't themselves checked against measurements. In 356 oxide cells both constants were a median 2% above those of a method in VASP, whose static constant erred by about 25% against measured oxides. That one was 1.6 to 1.8 times too high for five of nine films with much La or Zr, and only 0.4 to 0.6 of the four highest measured constants, those of Nb₂O₅, SrTa₂O₆, LaLuO₃ and a bismuth borate.", "electronic_dielectric_constant": 4.3, "static_dielectric_constant": 14.0, "mean_born_charges_e": {"In": 3.23, "O": -2.08, "Si": 3.29, "Sn": 3.82, "Zn": 2.12}}, "notes_on_the_results": {"remarks": ["1 of the 6 melts showed Bragg peaks at first, and ended amorphous only when cooled again, faster."]}, "run_times": ["r²SCAN+rVV10 relaxation, perturbation theory with a field and Allen–Feldman sums in our DFT code (98 atoms): 608 s on 16 vCPUs (AMD EPYC)."]}